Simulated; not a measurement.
{"formula": "ScSeS", "space_group": "C2/m", "property": "band gap", "method": {"name": "HSE06, without phonons or spin–orbit coupling, but for the values that name the coupling", "program": "dft"}, "notes": ["HSE06's band edges were sought on its k-mesh, at points where the ground state's bands lie at or near their edges, and where its own levels pointed to a narrower gap. So a place that symmetry doesn't fix is usually taken from those bands, and is only rough.", "Coordinates of k are in the reciprocal axes of the conventional cell."], "values": {"band_gap_eV": 0.9, "gap_type": "indirect", "valence_top_at": "zone-boundary point k = (1, 0, 0)", "conduction_bottom_at": "near k = (0, 0.32, 0)", "least_direct_gap_eV": 1.79, "least_direct_gap_at": "zone-boundary point k = (1, 0, 0)", "band_gap_with_spin_orbit_eV": 0.89}, "structure": {"cell": {"a": 13.991, "b": 3.818, "c": 5.153, "beta": 98.12}, "sites": [["Sc", "4i", 0.1779, 0, 0.222], ["Se", "4i", 0.4622, 0, 0.7792], ["S", "4i", 0.1944, 0, 0.729]], "relaxed_in": "r²SCAN", "starting_structure": "a calculated one from the Alexandria database"}, "ground_state": {"method": "r²SCAN", "program": "dft", "energy_above_hull_meV_per_atom": 63, "band_gap_eV": 0.36, "magnetic_order": "none"}, "notes_on_the_results": {"notes": ["The gap with spin–orbit coupling is HSE06's, less the 0.01 eV that the coupling takes from the gap in r²SCAN on this structure."], "on_the_method": {"known_error": "In our tests on 27 semiconductors to which it gave under 1 eV, HSE06 missed the measured gap by 0.2 eV on average."}}, "run_times": {"this_property": ["HSE06 single point with band energies (6 atoms, 120 k-points, bands at 8 k-points): 26 s on 16 vCPUs (AMD EPYC).", "r²SCAN+SOC single point with band energies (6 atoms, 120 k-points, with a search for the band edges over many further k-points): 8 s on 16 vCPUs (AMD EPYC).", "Together these used 9.1 vCPU-minutes.", "Of these, the runs added for a study of the band edges with spin–orbit coupling (methods run: r²SCAN+SOC) used 2.1 vCPU-minutes.", "A calculation may also rest on runs that weren't added for it."]}}